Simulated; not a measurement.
{"material": "amorphous SiO₂/largely crystalline HfO₂ with an oxide layer of 75% Al and 25% Pb", "family": "dipole layers between amorphous silica and largely crystalline hafnia", "design": {"dopant": "Pb", "codopant": "Al", "share": 75}, "added_cations_1e14_per_cm2": {"Al": 5.44, "Pb": 1.81}, "method": "Learned potentials made this structure. NEP89 quenched the two films, and PET-MAD relaxed them, and then, with every mass set to 25 u, melted the middle of the stack at 5000 K, held it at 3200 K for 4.5 ps, cooled it to 1400 K in 9 ps and then to 100 K, and relaxed it. r²SCAN at 500 eV (PAW, Γ point, dipole correction) then relaxed it for up to 12 steps, towards 0.12 eV/Å. Atoms tagged 0 stayed where the potentials put them, and those tagged 2 moved as one body. The undoped stacks' and crystalline oxides' values were calculated beforehand in the DFT code, with the same PAW files. A threshold shift is the vacuum step of a blank, which is the same stack with a layer of HfO₂, less this stack's.", "check_against_measurements": "This method missed its check: for six elements, differences between mean shifts were 0.32 V off, where 0.25 was allowed and predicting no change gives 0.44. That supports a large change's direction, and not its size. The other quantities are unchecked. Measured with Al alone, in other stacks: +40 mV for each 10¹⁴/cm² (Suarez-Segovia et al., IEEE Electron Device Letters), and +0.12 V for 0.56 nm of its oxide (Zheng et al., IEEE Transactions on Electron Devices, 2022). No measured shift was compared for Pb.", "limits": "There is no silicon channel, gate metal or fixed charge, and the layer was put at the interface by hand. The potentials have no explicit long-range electrostatics. PET-MAD's energies favour large dipoles more than r²SCAN's do, so it probably exaggerates differences between layers. The slab's free faces can set its gap. The melt's height is fixed by an assumed volume for each oxide, which the added thickness mostly repeats.", "note": "This is one small glass. Its step scatters from glass to glass by 0.6 to 1.2 V, depending on the layer, so only the mean of many is a prediction. A state's shares are as the DFT code divides it among the atoms, and another division would give other shares.", "zero_of_the_shifts": "The blank only adds HfO₂ to HfO₂, which should shift nothing, yet its vacuum step lies 0.26 ± 0.05 V from that of the stack with no layer, for an unknown cause. So the zero of these shifts is unsure by about that much, and those from the blank were mostly more negative than the measured ones. This layer's mean shift is negative from the blank and positive from the stack with no layer, so the calculation doesn't show which way it moves a threshold.", "threshold_shift_of_all_cells_V": {"mean": -0.208, "standard_error": 0.081, "cells": 128, "mean_from_the_stack_with_no_layer": 0.057}, "r2SCAN": {"vacuum_step_hafnia_less_silica_eV": -1.231, "slab_gap_eV": 4.152, "highest_filled_state_shares": {"O": 0.93, "Si": 0.01, "Hf": 0.01, "Al": 0.04, "Pb": 0.01}, "lowest_empty_state_shares": {"O": 0.39, "Si": 0.0, "Hf": 0.61, "Al": 0.0, "Pb": 0.0}, "threshold_shift_V": -0.45, "largest_force_left_eV_per_angstrom": 0.08, "dopants": {"Al": {"effective_coordination_number": 4.36, "oxygen_bond_angstrom": 1.803, "share_of_its_oxygens_on_Si": 0.25, "share_of_its_oxygens_on_Hf": 0.7}, "Pb": {"effective_coordination_number": 3.63, "oxygen_bond_angstrom": 2.356, "share_of_its_oxygens_on_Si": 0.38, "share_of_its_oxygens_on_Hf": 0.5}}, "Si_O_Si_bridges": 44, "oxygens_on_one_Si": 8, "O_O_bonds": 0}, "structure_from_the_learned_potentials": {"cell_angstrom": [10.5, 10.5, 29.0], "elements": "O O Si O O Si O Si Si O O O Si O O O O O O O O O O Si O O O O O Si Si O Si Si O O O O Si O O O O Si Si O Si Si Si O O Si Si O Si O O O Si O O O Si O Si O O Si O O O Si O O Hf O O O Hf O Hf O O O O O O Hf O O Hf O O O O O Hf O Hf O Hf O Hf O Hf Hf O Hf Hf Hf O Hf O O Hf O O Hf O Hf O Hf O O O O O O O O Hf Hf O Hf O O O O Hf O Hf O O O O O O Al Al Pb O Al O O O Pb Al Al O O O O Al", "tags": "1011100100000111101111000110011001011110001000101000001011010010000110101212212112111221121111211222112222122221212121221122122111121112222112121111111111111111111", "positions_angstrom": [[6.736, 7.734, 11.591], [4.267, 9.809, 8.909], [2.146, 1.076, 12.14], [7.481, 3.293, 15.222], [9.89, 3.321, 14.026], [1.011, 0.326, 6.862], [6.202, 9.382, 6.989], [7.682, 0.239, 12.12], [4.406, 6.244, 7.331], [1.91, 1.123, 5.76], [3.037, 5.492, 7.721], [6.726, 3.792, 5.301], [10.164, 8.204, 6.749], [1.102, 6.387, 10.077], [8.668, 0.635, 13.328], [3.231, 1.731, 13.116], [8.765, 3.209, 11.694], [7.624, 4.59, 7.719], [2.404, 8.829, 10.404], [6.383, 10.067, 12.799], [2.624, 0.893, 10.539], [0.706, 1.885, 12.173], [8.337, 10.475, 7.979], [10.288, 6.881, 9.291], [7.386, 8.302, 9.028], [1.859, 3.947, 9.464], [8.391, 9.667, 11.108], [5.408, 3.419, 7.583], [9.9, 5.67, 8.285], [2.668, 8.723, 12.015], [5.834, 8.565, 12.698], [10.489, 1.35, 7.567], [3.357, 1.663, 6.287], [1.541, 4.951, 10.688], [8.288, 2.269, 6.648], [0.4, 4.439, 11.706], [2.823, 5.124, 11.662], [9.914, 0.929, 16.519], [7.917, 8.21, 10.553], [9.252, 4.658, 5.797], [2.946, 2.609, 7.568], [0.332, 9.541, 6.136], [4.278, 8.653, 12.296], [2.288, 4.052, 7.896], [7.985, 3.82, 6.329], [8.599, 2.178, 9.283], [7.765, 2.695, 10.545], [4.647, 9.438, 7.368], [2.762, 10.135, 9.487], [0.233, 6.815, 6.114], [1.908, 10.267, 8.086], [6.268, 4.406, 8.572], [8.918, 1.454, 7.886], [4.84, 5.424, 5.965], [8.937, 3.99, 15.192], [10.433, 8.205, 8.363], [2.06, 7.411, 12.724], [6.645, 3.79, 10.033], [7.622, 9.087, 7.643], [9.161, 7.172, 10.448], [4.16, 0.255, 6.515], [5.475, 5.844, 8.539], [10.229, 3.162, 12.43], [4.175, 7.852, 7.121], [10.364, 5.351, 6.752], [8.543, 8.26, 6.59], [1.026, 4.237, 6.895], [2.669, 5.919, 13.083], [1.827, 5.338, 14.304], [4.233, 2.712, 5.371], [7.029, 1.449, 11.251], [5.255, 3.833, 5.986], [2.834, 4.277, 19.912], [6.662, 0.739, 23.639], [6.906, 2.64, 19.463], [6.665, 4.238, 23.649], [1.41, 0.737, 23.639], [5.86, 0.798, 19.787], [2.706, 9.479, 23.27], [8.684, 8.685, 15.5], [6.902, 6.062, 19.465], [9.432, 2.486, 21.88], [2.943, 0.632, 19.807], [4.371, 1.042, 16.125], [8.713, 2.029, 18.844], [9.103, 7.738, 23.691], [6.71, 5.985, 21.687], [4.194, 4.305, 18.417], [5.595, 4.23, 20.012], [6.706, 9.488, 21.682], [1.503, 5.937, 19.493], [0.32, 0.693, 20.002], [5.505, 7.724, 20.017], [3.0, 9.502, 17.905], [6.711, 2.495, 21.685], [3.811, 7.534, 16.122], [7.686, 6.964, 15.642], [1.458, 5.983, 21.687], [2.708, 2.482, 23.273], [6.662, 7.74, 23.64], [6.776, 9.363, 19.577], [8.088, 4.426, 19.138], [7.958, 9.485, 23.265], [4.178, 9.481, 21.88], [0.044, 0.736, 22.165], [7.959, 2.484, 23.269], [2.753, 7.636, 19.612], [7.959, 5.985, 23.272], [2.707, 5.98, 23.274], [0.044, 7.735, 22.166], [3.852, 7.732, 23.697], [4.256, 0.548, 18.032], [3.856, 4.231, 23.699], [0.125, 6.286, 18.034], [5.293, 7.733, 22.169], [8.068, 7.687, 19.95], [4.181, 5.983, 21.886], [8.576, 0.128, 15.262], [1.41, 7.732, 23.642], [0.047, 4.236, 22.17], [0.22, 4.217, 19.958], [1.715, 9.473, 19.555], [9.103, 0.733, 23.69], [9.43, 9.487, 21.874], [8.883, 5.593, 14.946], [3.851, 0.727, 23.692], [1.461, 2.492, 21.686], [0.302, 9.469, 18.111], [0.29, 7.757, 20.099], [0.634, 2.484, 18.151], [4.154, 7.707, 18.136], [5.298, 4.235, 22.173], [1.89, 2.312, 15.499], [1.917, 2.399, 19.665], [6.977, 0.784, 15.993], [4.183, 2.485, 21.886], [1.457, 9.484, 21.683], [9.106, 4.234, 23.693], [5.292, 0.733, 22.167], [7.88, 6.881, 17.596], [9.499, 7.926, 18.516], [1.414, 4.235, 23.647], [5.52, 9.314, 18.01], [9.431, 5.986, 21.883], [1.94, 10.024, 12.658], [4.218, 6.061, 13.546], [5.385, 6.0, 18.131], [9.775, 0.566, 18.425], [4.844, 6.882, 14.93], [1.48, 6.82, 15.906], [3.379, 2.477, 18.197], [9.644, 3.616, 18.588], [4.848, 3.125, 14.944], [2.803, 5.729, 17.83], [8.41, 9.86, 18.562], [5.971, 4.335, 13.531], [0.497, 2.35, 16.399], [6.047, 2.272, 15.999], [6.083, 5.767, 15.436], [6.078, 7.956, 14.199], [5.891, 2.847, 17.734], [9.751, 3.706, 16.604], [3.444, 2.0, 14.864]]}, "structure_after_r2SCAN": {"cell_angstrom": [10.5, 10.5, 29.0], "elements": "O O Si O O Si O Si Si O O O Si O O O O O O O O O O Si O O O O O Si Si O Si Si O O O O Si O O O O Si Si O Si Si Si O O Si Si O Si O O O Si O O O Si O Si O O Si O O O Si O O Hf O O O Hf O Hf O O O O O O Hf O O Hf O O O O O Hf O Hf O Hf O Hf O Hf Hf O Hf Hf Hf O Hf O O Hf O O Hf O Hf O Hf O O O O O O O O Hf Hf O Hf O O O O Hf O Hf O O O O O O Al Al Pb O Al O O O Pb Al Al O O O O Al", "tags": "1011100100000111101111000110011001011110001000101000001011010010000110101212212112111221121111211222112222122221212121221122122111121112222112121111111111111111111", "positions_angstrom": [[6.739, 7.74, 11.548], [4.267, 9.809, 8.909], [2.148, 1.079, 12.029], [7.47, 3.261, 14.931], [9.968, 3.227, 13.953], [1.011, 0.326, 6.862], [6.202, 9.382, 6.989], [7.69, 0.252, 12.031], [4.406, 6.244, 7.331], [1.91, 1.123, 5.76], [3.037, 5.492, 7.721], [6.726, 3.792, 5.301], [10.164, 8.204, 6.749], [1.112, 6.389, 10.051], [8.712, 0.673, 13.189], [3.264, 1.779, 12.916], [8.752, 3.209, 11.67], [7.624, 4.59, 7.719], [2.391, 8.812, 10.362], [6.418, 10.081, 12.753], [2.619, 0.892, 10.451], [0.695, 1.852, 12.03], [8.337, 10.475, 7.979], [10.288, 6.881, 9.291], [7.386, 8.302, 9.028], [1.826, 3.92, 9.441], [8.407, 9.673, 11.042], [5.408, 3.419, 7.583], [9.9, 5.67, 8.285], [2.68, 8.737, 11.965], [5.839, 8.592, 12.629], [10.489, 1.35, 7.567], [3.357, 1.663, 6.287], [1.528, 4.941, 10.646], [8.288, 2.269, 6.648], [0.39, 4.432, 11.662], [2.836, 5.105, 11.568], [9.907, 0.985, 16.226], [7.933, 8.205, 10.534], [9.252, 4.658, 5.797], [2.946, 2.609, 7.568], [0.332, 9.541, 6.136], [4.292, 8.712, 12.224], [2.288, 4.052, 7.896], [7.985, 3.82, 6.329], [8.599, 2.178, 9.283], [7.751, 2.703, 10.524], [4.647, 9.438, 7.368], [2.761, 10.116, 9.459], [0.233, 6.815, 6.114], [1.908, 10.267, 8.086], [6.268, 4.406, 8.572], [8.918, 1.454, 7.886], [4.84, 5.424, 5.965], [8.903, 3.983, 14.962], [10.433, 8.205, 8.363], [2.09, 7.412, 12.664], [6.641, 3.807, 10.03], [7.622, 9.087, 7.643], [9.167, 7.159, 10.45], [4.16, 0.255, 6.515], [5.475, 5.844, 8.539], [10.244, 3.122, 12.342], [4.175, 7.852, 7.121], [10.364, 5.351, 6.752], [8.543, 8.26, 6.59], [1.026, 4.237, 6.895], [2.731, 5.917, 12.975], [1.941, 5.326, 14.219], [4.233, 2.712, 5.371], [6.995, 1.45, 11.184], [5.255, 3.833, 5.986], [2.826, 4.318, 19.563], [6.659, 0.776, 23.282], [6.902, 2.678, 19.144], [6.662, 4.276, 23.292], [1.408, 0.774, 23.283], [5.848, 0.828, 19.444], [2.704, 9.517, 22.914], [8.758, 8.656, 15.36], [6.91, 6.09, 19.12], [9.429, 2.524, 21.523], [2.944, 0.668, 19.477], [4.397, 1.06, 15.832], [8.706, 2.048, 18.551], [9.101, 7.776, 23.335], [6.707, 6.023, 21.331], [4.191, 4.342, 18.078], [5.584, 4.267, 19.67], [6.704, 9.526, 21.325], [1.502, 5.982, 19.141], [0.32, 0.723, 19.66], [5.508, 7.761, 19.667], [3.013, 9.526, 17.591], [6.708, 2.532, 21.329], [3.824, 7.571, 15.847], [7.73, 6.936, 15.342], [1.456, 6.02, 21.331], [2.706, 2.52, 22.917], [6.66, 7.777, 23.284], [6.791, 9.4, 19.228], [8.084, 4.442, 18.856], [7.956, 9.523, 22.909], [4.176, 9.519, 21.523], [0.042, 0.774, 21.809], [7.956, 2.522, 22.913], [2.748, 7.672, 19.314], [7.956, 6.023, 22.916], [2.705, 6.018, 22.918], [0.041, 7.773, 21.81], [3.849, 7.77, 23.341], [4.271, 0.569, 17.743], [3.854, 4.268, 23.343], [0.166, 6.368, 17.644], [5.29, 7.77, 21.813], [8.067, 7.734, 19.579], [4.178, 6.02, 21.53], [8.561, 0.098, 15.092], [1.408, 7.77, 23.286], [0.045, 4.273, 21.813], [0.214, 4.269, 19.609], [1.711, 9.508, 19.21], [9.101, 0.77, 23.334], [9.428, 9.524, 21.518], [8.88, 5.555, 14.581], [3.849, 0.765, 23.336], [1.458, 2.53, 21.33], [0.315, 9.524, 17.757], [0.27, 7.8, 19.732], [0.623, 2.509, 17.826], [4.16, 7.742, 17.859], [5.295, 4.272, 21.817], [1.901, 2.338, 15.254], [1.927, 2.438, 19.315], [6.973, 0.789, 15.804], [4.181, 2.523, 21.53], [1.454, 9.521, 21.327], [9.104, 4.271, 23.337], [5.29, 0.77, 21.811], [7.902, 6.825, 17.282], [9.498, 7.979, 18.139], [1.412, 4.273, 23.291], [5.534, 9.337, 17.676], [9.429, 6.023, 21.527], [1.955, 10.042, 12.596], [4.3, 6.099, 13.323], [5.389, 6.034, 17.799], [9.792, 0.614, 18.104], [4.894, 6.834, 14.764], [1.485, 6.975, 15.628], [3.388, 2.507, 17.864], [9.625, 3.629, 18.292], [4.846, 3.182, 14.718], [2.816, 5.792, 17.514], [8.42, 9.907, 18.21], [5.979, 4.323, 13.267], [0.457, 2.424, 16.061], [6.036, 2.269, 15.731], [6.138, 5.709, 15.199], [6.121, 7.968, 14.11], [5.894, 2.896, 17.428], [9.686, 3.767, 16.388], [3.456, 2.055, 14.647]]}, "run_times": ["melt and quench of 2 cells with the learned potential PET-MAD, 64 runs (163 atoms): 2,264 to 5,360 s each on 4 vCPUs (AMD EPYC, Intel Xeon).", "r²SCAN relaxation, 128 runs (163 atoms): 98 to 851 s each on 16 vCPUs (AMD EPYC, Intel Xeon).", "HSE06 single point, 4 runs (163 atoms): 408 to 839 s each on 16 vCPUs (AMD EPYC, Intel Xeon)."]}